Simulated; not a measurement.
{"formula": "Bi2ZnMnO6", "space_group": "P4mm", "property": "band gap", "method": {"name": "HSE06, without phonons or spin–orbit coupling, but for the values that name the coupling", "program": "dft", "known_error": "In our tests on 44 magnetic insulators of 3d metals, HSE06 missed the measured gap, mostly an edge of absorption, by 0.7 eV on average, and was usually too wide."}, "notes": ["Whether the gap is direct is judged in the zone of the magnetic cell, which is twice as large as the crystal's primitive cell and folds its bands.", "That is with the moments along c, and is only an estimate, since a magnet's band edges may be other states in the two methods.", "The remaining notes are on the crystal's structure and ground state.", "r²SCAN+U can choose the wrong magnetic order, or give one to a crystal that really has none."], "values": {"band_gap_eV": 1.85, "gap_type": "indirect", "least_direct_gap_eV": 2.01, "band_gap_with_spin_orbit_eV": 1.8, "sizes_of_the_largest_moments_within_atomic_spheres_μB": {"Mn": 2.46}}, "structure": {"cell": {"a": 5.282, "c": 4.593}, "sites": [["Bi", "2c", 0.5, 0, 0], ["Zn", "1a", 0, 0, 0.4549], ["Mn", "1b", 0.5, 0.5, 0.4043], ["O", "1a", 0, 0, 0.8652], ["O", "1b", 0.5, 0.5, 0.7887], ["O", "4d", 0.259, 0.259, 0.2981]], "relaxed_in": "r²SCAN+U (U = 1.7 eV on Mn)", "starting_structure": "a calculated one from the Alexandria database"}, "ground_state": {"method": "r²SCAN+U", "program": "dft", "energy_above_hull_meV_per_atom": 98, "band_gap_eV": 1.02, "band_gap_with_spin_orbit_eV": 0.97, "magnetic_order": "antiferromagnetic"}, "notes_on_the_results": {"notes": ["The gap with spin–orbit coupling is HSE06's, less the 0.05 eV that the coupling takes from the gap in r²SCAN+U on this structure."]}, "run_times": {"this_property": ["HSE06 single point with band energies (20 atoms, 45 k-points, bands at 7 k-points, spin-polarised): 50 s on 16 vCPUs (AMD EPYC)."]}}